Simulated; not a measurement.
{"material": "amorphous Pb₅₀Ba₃₅Bi₁₅ oxide", "nominal_atomic_percent": {"Ba": 16.87, "Bi": 7.23, "O": 51.81, "Pb": 24.1}, "how_its_cells_were_made": "The learned potential PET-MAD-S 1.6 cooled 6 melts of about 101 atoms (starting temperature 3900 to 4400 K) at 85 to 97 K/ps, with its pressure corrected to DFT's, to 45% of their starting temperature, and then to 300 K in a few ps. VASP, in r²SCAN+rVV10 without spin, then relaxed each glass's atoms and volume at 0 K. Springs kept the hot anions from pairing. So fast a quench leaves more disorder than a real glass has, and the composition may really crystallise or unmix.", "cell": "Number 1 of 6. One cell's values scatter about the glass's.", "atoms_in_the_cell": {"Ba": 17, "Bi": 8, "O": 53, "Pb": 24}, "structure": {"method": "A learned potential's quench, last relaxed in r²SCAN+rVV10 by our DFT code.", "cubic_cell_side_angstrom": 13.337, "positions_angstrom": {"Ba": [[8.71, 12.97, 3.92], [9.08, 2.25, 6.47], [12.3, 0.17, 4.79], [3.04, 1.85, 12.25], [0.58, 3.87, 9.64], [9.77, 3.43, 10.0], [1.77, 2.62, 5.88], [3.0, 10.25, 13.14], [7.74, 12.95, 8.53], [12.86, 5.31, 13.0], [7.82, 5.8, 2.44], [7.51, 11.98, 13.07], [6.06, 4.31, 6.03], [11.84, 11.09, 11.02], [2.58, 7.98, 2.74], [11.89, 0.65, 8.53], [0.5, 10.22, 7.59]], "Bi": [[10.81, 3.47, 3.55], [10.93, 12.4, 1.03], [3.06, 5.38, 13.23], [12.83, 1.53, 12.16], [4.25, 4.59, 9.42], [12.93, 8.86, 0.17], [6.6, 2.28, 2.52], [7.21, 6.19, 9.13]], "O": [[10.21, 8.22, 2.08], [12.22, 5.82, 2.35], [8.57, 10.54, 7.77], [11.8, 3.31, 8.16], [8.42, 3.19, 2.05], [9.43, 1.41, 8.81], [10.15, 11.0, 13.07], [5.3, 11.13, 0.78], [6.27, 1.57, 7.37], [0.17, 7.72, 7.53], [0.91, 6.67, 4.4], [5.44, 5.87, 8.11], [1.74, 4.21, 12.13], [0.97, 4.75, 7.06], [0.17, 8.84, 2.19], [1.68, 5.84, 1.36], [3.86, 3.44, 7.62], [10.26, 1.57, 4.08], [3.38, 2.5, 3.72], [8.43, 2.93, 12.22], [11.57, 0.25, 11.2], [13.29, 9.11, 10.1], [7.21, 7.97, 0.94], [7.09, 1.68, 4.46], [8.13, 10.37, 1.68], [4.37, 8.14, 0.84], [9.6, 4.44, 4.93], [3.19, 0.19, 0.98], [11.99, 3.34, 11.51], [2.73, 10.62, 2.35], [0.63, 10.97, 5.06], [9.11, 0.21, 1.09], [0.74, 0.37, 6.69], [0.24, 10.74, 13.13], [6.36, 5.34, 0.18], [8.19, 4.95, 7.62], [7.23, 6.3, 4.87], [7.3, 11.08, 10.61], [3.68, 3.67, 0.97], [10.69, 11.48, 2.9], [0.95, 1.48, 10.7], [7.08, 12.26, 5.79], [5.99, 4.07, 3.27], [13.21, 6.28, 10.53], [1.38, 8.01, 12.77], [5.5, 11.24, 8.1], [1.57, 0.11, 3.8], [10.24, 13.01, 6.3], [6.75, 8.56, 9.16], [6.25, 4.68, 10.37], [12.47, 3.22, 4.94], [11.74, 11.28, 8.45], [4.44, 2.58, 10.22]], "Pb": [[1.79, 6.66, 6.5], [1.56, 7.7, 10.57], [5.55, 0.43, 5.57], [10.49, 10.88, 6.68], [1.97, 1.59, 2.24], [6.63, 10.2, 6.55], [5.37, 10.15, 9.91], [9.73, 2.34, 0.46], [9.18, 8.83, 0.23], [4.25, 12.29, 2.42], [0.62, 4.84, 3.19], [9.01, 6.38, 5.98], [0.64, 11.26, 2.78], [9.35, 9.7, 3.41], [6.32, 3.5, 12.37], [12.11, 7.64, 3.58], [3.87, 4.47, 3.02], [12.01, 7.52, 9.12], [5.96, 9.39, 2.12], [8.63, 9.53, 9.73], [5.86, 7.29, 12.7], [12.08, 4.77, 6.61], [2.2, 12.43, 5.64], [4.28, 1.39, 8.41]]}}, "density": {"method": "The volume that VASP's r²SCAN+rVV10 gave after the learned potential's quench.", "known_error": "It was 4% from the measured density (root mean square) in 45 oxide glasses and dense films.", "g_per_cm3": 6.88}, "thermal_conductivity": {"method": "Calculated by the harmonic theory of Allen and Feldman, in r²SCAN+rVV10 without spin, by our plane-wave PAW DFT code. That relaxed the cell's atoms again at its volume, to 0.003 eV/Å, and found its force constants by perturbation theory, at 500 eV and Γ. They were interpolated to 4×4×4 wavevectors, with the long-ranged forces of the Born charges. A mode's diffusivity sums its couplings to the others by the heat flux, and we gave that sum's delta function a Gaussian's standard deviation of 0.53 meV, which is four spacings of the lower half of the modes. The modes have Bose–Einstein statistics, and the structure is frozen at every temperature. Anharmonicity, the long free paths of sound waves, any electrons' heat and a film's interfaces are left out.", "known_error": "It usually reads low, and it failed its check on films. For about 55 bulk oxide glasses at room temperature, it gave a median 0.8 of the measured value, and 0.65 to 1.1 for eight in ten. About a quarter of those were measured as diffusivities, which we multiplied by our own heat capacities. For 19 oxide and nitride films the median was 0.8 too, but that range was 0.5 to 1.6, and it predicted the changes between one laboratory's films no better than assuming none. In–Zn and In–Ga–Zn oxides read 0.45 to 0.75, and no oxide of Hf or Zr could be checked. Other temperatures are nearly unchecked, and the cold values can be much lower still, as Si₃N₄'s was at 100 K.", "cautions": ["Some of these results are doubtful; see the notes after them."], "at_300_k_w_per_m_k": 0.288, "along_x_y_and_z_at_300_k_w_per_m_k": [0.259, 0.304, 0.299], "by_temperature_w_per_m_k": {"100 K": 0.186, "150 K": 0.227, "200 K": 0.255, "250 K": 0.275, "300 K": 0.288, "400 K": 0.303, "500 K": 0.311, "600 K": 0.315}, "notes_on_the_results": {"cautions": ["In this cell, some interpolated modes away from Γ are imaginary, and are left out."]}}, "dielectric_response": {"method": "Perturbation theory in r²SCAN+rVV10 by our DFT code, on a shifted 2×2×2 mesh, with the ions' part from the harmonic modes at Γ. One soft mode can dominate that part in a cell.", "known_error": "These weren't themselves checked against measurements. In 356 oxide cells both constants were a median 2% above those of a method in VASP, whose static constant erred by about 25% against measured oxides. That one was 1.6 to 1.8 times too high for five of nine films with much La or Zr, and only 0.4 to 0.6 of the four highest measured constants, those of Nb₂O₅, SrTa₂O₆, LaLuO₃ and a bismuth borate.", "electronic_dielectric_constant": 4.36, "static_dielectric_constant": 13.3, "mean_born_charges_e": {"Ba": 2.72, "Bi": 2.89, "O": -2.35, "Pb": 2.29}}, "run_times": ["r²SCAN+rVV10 relaxation, perturbation theory with a field and Allen–Feldman sums in our DFT code (102 atoms): 2,340 s on 16 vCPUs (AMD EPYC)."]}